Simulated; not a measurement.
{"formula": "Y5Pd2Al", "space_group": "I4/mcm", "property": "magnetic ground state among collinear orders", "method": {"name": "r²SCAN", "program": "dft", "known_error": "On metals with no moment on V to Ni or in an f shell in our tests, it told rightly whether a magnet has a net moment or is an antiferromagnet in 4 of 7, gave moments to 7 of 18 that have no magnetic order, and made weak magnets' moments several times too large. Its competing phases and elements may have used any of our builds. Put on one zero, their energies agreed within 0.13 meV per atom in nine of ten, but about one magnetic run in fifty ended in another state."}, "notes": ["The moments are spins alone, and a site's is that within a sphere whose radius is about 0.4 of its atom's shortest bond.", "A label such as Y2 counts that element's sites, in the structure's order.", "The polarisation is averaged over about 0.1 eV."], "caution": "Some of these results are doubtful; see the notes after them.", "structure": {"cell": {"a": 7.766, "c": 13.531}, "sites": [["Y", "4c", 0, 0, 0], ["Y", "16l", 0.161, 0.661, 0.1428], ["Pd", "8h", 0.3676, 0.8676, 0], ["Al", "4a", 0, 0, 0.25]], "relaxed_in": "r²SCAN", "starting_structure": "a calculated one from the Alexandria database"}, "values": {"magnetic_order": "ferromagnetic", "kind_of_order_is_decided_in_this_method": true, "net_moment_μB_per_formula_unit": 0.72, "magnetisation_T": 0.041, "site_moments_μB": {"Y2": 0.05, "Al": 0.05}, "spin_polarisation_at_fermi_level_percent": 2, "list_of_orders": [{"order": "parallel spins", "energy_meV_per_magnetic_atom": 0}, {"order": "no moments", "energy_meV_per_magnetic_atom": 8.2}]}, "ground_state": {"method": "r²SCAN", "program": "dft", "energy_above_hull_meV_per_atom": 21}, "notes_on_the_results": {"notes": ["By their coarse meshes of k-points, the list's energies can be several meV off.", "DFT often gives a metal weak moments that the real one lacks, so this one's may not be real.", "This is the lowest state found from eight collinear starts. The list's distances and energies, per magnetic atom, are from rougher runs with fewer k-points, on the structure relaxed from parallel spins. With the full k-points, and relaxed only where that promised a gain, the best other state lies 8.4 meV per magnetic atom higher. Most of the moment lies outside the spheres of the atoms that count as magnetic, so these energies aren't couplings between those atoms' spins. The atoms that count as magnetic here are 4/5 of the Y."]}}